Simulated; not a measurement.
{"formula": "MgBe2P2", "space_group": "P-3m1", "property": "orbital make-up of the electronic states", "method": {"name": "r²SCAN, with Löwdin's projections of the states", "program": "our DFT code", "known_error": "In our tests on 61 crystals, our DFT code and VASP agreed within 0.05 eV on a centre and 1 point on a share nine times in ten, but another choice of orbitals often changes a share by 10 to 60% of itself, and typically moves a centre by 0.1 eV, or by 0.3 for an early metal's d and 0.7 for a metal's p."}, "notes": ["Our DFT code projects the states on free atoms' orbitals, made orthogonal by Löwdin's method, and our own script averages over energy, so counts and shares are approximate.", "A shell's centre is the mean energy of the middle 80% of its filled states, over all its element's atoms, and its marks are the means around their 10% and 90% points. Its count includes its share of the bonds, so a formally empty shell has one too.", "Energies are from the valence-band top, and states are counted down to −17 eV. A shell may have gaps between its marks, so its centre is a mean and needn't be a level. Weight in a distant band can pull a mark far out, and the centre too.", "The shares of the highest filled and the lowest empty state are means over any states that are degenerate with them. Those within 0.3 eV can differ, since a flatter band nearby can outweigh that state."], "caution": "Some of these results are doubtful; see the notes after them.", "structure": {"cell": {"a": 3.645, "c": 6.203}, "sites": [["Mg", "1a", 0, 0, 0], ["Be", "2d", "1/3", "2/3", 0.3738], ["P", "2d", "1/3", "2/3", 0.7329]], "relaxed_in": "r²SCAN", "starting_structure": "a calculated one from the Materials Project"}, "values": {"filled_shells": {"P 3p": {"electrons_per_atom": 4.1, "centre_eV": -3.43, "lower_mark_eV": -5.9, "upper_mark_eV": -1.3}}, "shares_within_0.3_eV_of_the_valence_band_top_percent": {"P 3p": 91, "the rest": 9}, "shares_within_0.3_eV_of_the_conduction_band_bottom_percent": {"P 3p": 5, "the rest": 95}, "shares_of_the_highest_filled_state_percent": {"P 3p": 94, "the rest": 6}, "shares_of_the_lowest_empty_state_percent": {"P 3p": 3, "the rest": 97}}, "ground_state": {"method": "r²SCAN", "program": "our DFT code", "energy_above_hull_meV_per_atom": 0, "magnetic_order": "none"}, "notes_on_the_results": {"notes": ["The rest of the states lies in shells that aren't named, such as most elements' outer s, or in no orbital, as between the atoms. At the conduction-band bottom it is so large that the named shells are a poor description. Most metals' empty p shells aren't projected on, so their neighbours' counts and shares take in part of that weight.", "The remaining notes are on the crystal's structure and ground state.", "At its size, the gap in r²SCAN is typically 20 to 40% too narrow, by our tests, and can be under half the real one."]}, "run_times": {"this_property": ["Our DFT code, r²SCAN single point with density of states (5 atoms, 256 k-points, 2,916-point k-mesh for the density of states): 11 s on 4 vCPUs (AMD EPYC)."]}}